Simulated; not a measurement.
{"formula": "CsLiFe2I8", "space_group": "P-3", "property": "band gap", "method": {"name": "HSE06, without phonons or spin–orbit coupling, but for the values that name the coupling", "program": "dft", "known_error": "In our tests on 44 magnetic insulators of 3d metals, HSE06 missed the measured gap, mostly an edge of absorption, by 0.7 eV on average, and was usually too wide."}, "notes": ["Whether the gap is direct is judged in the zone of the magnetic cell, which is twice as large as the crystal's primitive cell and folds its bands.", "That is with the moments along c, and is only an estimate, since a magnet's band edges may be other states in the two methods.", "The remaining notes are on the crystal's structure and ground state.", "r²SCAN+U+rVV10 can choose the wrong magnetic order, or give one to a crystal that really has none."], "caution": "The crystal's structure or ground state is in some doubt; see the notes after the results.", "structure": {"cell": {"a": 7.228, "c": 10.267}, "sites": [["Cs", "1a", 0, 0, 0], ["Li", "1b", 0, 0, 0.5], ["Fe", "2d", "1/3", "2/3", 0.2529], ["I", "2d", "1/3", "2/3", 0.0043], ["I", "6g", -0.0048, 0.3288, 0.3286]], "relaxed_in": "r²SCAN+U+rVV10 (U = 2.5 eV on Fe)", "starting_structure": "a calculated one from the Alexandria database"}, "values": {"band_gap_eV": 2.24, "gap_type": "indirect", "least_direct_gap_eV": 2.28, "band_gap_with_spin_orbit_eV": 2.08, "sizes_of_the_largest_moments_within_atomic_spheres_μB": {"Fe": 3.88, "I": 0.13}}, "ground_state": {"method": "r²SCAN+U+rVV10", "program": "dft", "energy_above_hull_meV_per_atom": 42, "band_gap_eV": 1.51, "band_gap_with_spin_orbit_eV": 1.35, "magnetic_order": "antiferromagnetic"}, "notes_on_the_results": {"notes": ["The gap with spin–orbit coupling is HSE06's, less the 0.16 eV that the coupling takes from the gap in r²SCAN+U+rVV10 on this structure.", "The remaining notes are on the crystal's structure and ground state.", "The ground state's band edges weren't searched for again with spin–orbit coupling, so its gap with that may be too wide."]}, "run_times": {"this_property": ["HSE06 single point with band energies (24 atoms, 6 k-points, bands at 8 k-points, spin-polarised): 3.9 min on 32 vCPUs (Intel Xeon)."]}}